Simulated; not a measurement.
{"material": "amorphous Si₂N₂O", "defect": "Mn in place of Si", "method": "These results are calculated by density functional theory, in the hybrid HSE06 unless a key names another functional. The film is modelled by 6 periodic cells, with no surface, which were chosen from 32 for a low energy, a wide gap and few dangling bonds. First the learned potential PET-MAD-S 1.6 quenched 1 from the melt at about 60 K/ps, with springs to keep hot anions from pairing; learned NEP potentials quenched 5 from the melt at about 4 K/ps and a chosen density, with springs against gas molecules, and the learned PET-MAD-S 1.6 annealed those. r²SCAN then aged each by keeping whichever of over 100 local disturbances lowered it, and r²SCAN+rVV10 relaxed it to zero stress. Plain r²SCAN then relaxed its atoms once more. Each site is a random Si atom of a cell. The film only relaxes about the defect, and isn't melted or annealed with it, so an impurity that was there during growth may be bonded otherwise. Our plane-wave PAW DFT code relaxed each charge at fixed volume and spin, first in r²SCAN (500 eV) from distorted starts and from the neighbouring charges' structures, and then in HSE06 (450 eV) from the best of those, at the k-point (¼, ¼, ¼), with Γ too for the band edges. Spin–orbit coupling and zero-point motion are left out. Charged cells have Kumagai and Oba's correction, and vertical levels that of Gake et al., both in our own code, with the film's dielectric constants from perturbation theory in r²SCAN, at Γ in one to three of its cells.", "known_error": "In our tests, mostly on vacancies, H and main-group guests in oxides and nitrides, a site's thermodynamic level in HSE06 moved by 0.05 eV in VASP at the same structures (root mean square), by 0.2 in a cell four times as large, and by 0.2 with 60% more starts, which moved a mean of six sites by 0.1. Most hardly moved, and a few by 1 eV or more. Those starts moved HSE06's vertical levels by 0.4 eV, and formation energies in both HSE06 and r²SCAN by 0.2, apart from two sites in Si₃N₄. Where we compared them, HSE06's gaps of such cells lay from about 1.5 eV under measured ones (SiO₂ and AlN) to about 1 over (Nb₂O₅), so whether a level near an edge is in a real film's gap isn't settled.", "check_against_measurements": "We found no measured level of an identified defect in an amorphous nitride. In HSE06, eleven vertical levels in amorphous oxides were 0.9 eV from measured absorption, photoemission and detrapping energies (root mean square), which misses our bar of 0.6, though an absorption also has the attraction that these leave out. The error in a change was 1.2 eV, against 2.1 for predicting none. HSE06's thermodynamic levels in two silicate glasses failed against redox potentials in melts: under 80% of pairs were in order, and changes were worse than predicting none. A melt compensates each charge and these cells don't, and the errors follow the defect's charge, by about 1 eV for each unit.", "definitions": "A level is the Fermi level at which two relaxed charges are equal in energy, whatever barrier lies between them. A vertical level keeps the atoms of its first charge, and has no attraction between electron and hole. Each method's edges are its own highest filled and lowest empty levels of the same cell with nothing added. They can be tail states, and they and the film's own traps can lie on the miscoordinated atoms that a fast quench leaves. U is the level at which a charge gains an electron less that at which it loses one. It is given only at sites where every carrier is on or beside the defect, and the spin on the Mn changes in both steps with no bond between anions made or broken, so its mean needn't be the difference of the mean levels. A carrier counts as spread if under about half of it lies in a sphere of 15 atoms' volume. So small a cell can't hold a shallow, hydrogen-like state. A state with no unpaired electron is spin-restricted. Each method has its own state of each charge, which is the lowest that it found, except that one with a spread carrier has to be 0.7 eV lower to count, and one with a carrier trapped elsewhere 0.5 eV. Charges that weren't tried can be lower, as the film itself can trap further carriers. A bond is any contact within 0.45 Å of the covalent radii's sum that no third atom bridges at over 80°. Formation energies have the Fermi level at the method's own valence edge, and exchange atoms with δ-Mn and Si. They leave out what the glass itself gained, where undoing the defect shows a gain. If the Mn held all the change, its formal valence would be the charge plus 4. An atom's spin or share is that in its Voronoi cell.", "charges_tried": ["+1", "0", "−1", "−2"], "site": "6 of 6", "place_angstrom": [5.09, 8.48, 2.91], "bonds_of_the_Si_that_was_there_in_r2scan": "N at 1.68, N at 1.71, N at 1.71, O at 1.75 Å", "the_host_cells_atoms_by_number_of_bonds_in_r2scan": {"N": {"3": 44}, "O": {"2": 20, "3": 2}, "Si": {"4": 42, "5": 2}}, "structure_before_relaxing_made_from_the_r2scan_host": {"lattice_angstrom": [[10.602, 0.083, -0.054], [0.084, 11.062, -0.032], [-0.054, -0.032, 10.816]], "positions_angstrom": {"N1": [1.18, 4.73, 6.43], "N2": [1.58, 5.72, 3.87], "N3": [7.95, 3.45, 2.6], "N4": [6.39, 2.63, 0.89], "N5": [0.71, 10.54, 4.69], "N6": [7.68, 6.04, 6.36], "N7": [5.09, 1.87, 3.32], "N8": [0.5, 0.35, 10.41], "N9": [1.75, 10.67, 7.6], "N10": [3.73, 3.99, 5.15], "N11": [10.57, 3.55, 3.62], "N12": [10.17, 7.51, 6.52], "N13": [0.47, 1.92, 6.33], "N14": [1.13, 6.64, 10.46], "N15": [5.77, 1.3, 9.47], "N16": [9.42, 2.08, 1.14], "N17": [5.32, 9.5, 9.59], "N18": [10.58, 5.58, 1.64], "N19": [3.13, 9.51, 5.32], "N20": [6.38, 7.42, 2.72], "N21": [7.07, 0.59, 7.64], "N22": [2.62, 10.17, 10.61], "N23": [6.09, 7.38, 8.45], "N24": [8.04, 8.15, 4.47], "N25": [5.72, 9.97, 3.44], "N26": [0.22, 8.9, 9.09], "N27": [7.38, 8.5, 0.16], "N28": [8.34, 10.9, 10.56], "N29": [8.08, 9.09, 7.98], "N30": [3.73, 8.57, 7.42], "N31": [8.54, 4.3, 10.58], "N32": [3.04, 10.73, 2.77], "N33": [9.77, 10.49, 6.89], "N34": [2.86, 6.34, 1.61], "N35": [1.71, 4.02, 0.22], "N36": [4.87, 0.29, 1.04], "N37": [4.46, 8.61, 1.33], "N38": [9.27, 6.07, 4.09], "N39": [8.59, 10.11, 2.65], "N40": [3.58, 7.42, 9.87], "N41": [3.68, 2.65, 10.72], "N42": [8.71, 1.93, 9.42], "N43": [9.44, 1.37, 3.97], "N44": [8.12, 6.32, 1.61], "O45": [0.46, 10.69, 2.09], "O46": [4.87, 2.58, 7.28], "O47": [5.35, 7.4, 5.78], "O48": [2.03, 2.79, 8.4], "O49": [5.41, 4.29, 3.02], "O50": [7.57, 10.56, 5.29], "O51": [3.0, 5.02, 9.05], "O52": [4.33, 0.14, 7.2], "O53": [5.16, 5.25, 7.16], "O54": [7.67, 3.92, 7.96], "O55": [6.46, 3.69, 5.6], "O56": [5.51, 6.3, 0.45], "O57": [1.63, 7.01, 8.02], "O58": [2.65, 6.65, 5.86], "O59": [9.03, 3.58, 5.77], "O60": [1.61, 8.43, 3.27], "O61": [1.81, 1.58, 1.53], "O62": [2.93, 3.52, 2.62], "O63": [3.9, 7.56, 3.81], "O64": [10.26, 3.92, 8.35], "O65": [10.0, 8.79, 0.72], "O66": [9.3, 6.73, 10.06], "Si67": [0.99, 6.46, 6.71], "Si68": [0.83, 3.27, 7.41], "Si69": [1.46, 5.56, 0.87], "Si70": [4.6, 0.22, 2.77], "Si71": [0.49, 0.11, 6.39], "Si72": [4.19, 3.35, 3.59], "Si73": [10.58, 5.25, 3.33], "Si74": [7.97, 6.9, 3.22], "Si75": [5.02, 3.87, 6.34], "Si76": [1.33, 10.3, 9.33], "Si77": [4.08, 7.1, 0.64], "Si78": [2.56, 2.9, 1.18], "Si79": [10.09, 2.6, 5.0], "Si80": [8.82, 3.58, 9.04], "Si81": [7.42, 0.81, 9.34], "Si82": [8.55, 9.61, 0.88], "Si83": [2.66, 3.58, 9.68], "Si84": [7.76, 4.31, 6.38], "Si85": [2.15, 9.88, 3.95], "Si86": [10.47, 7.86, 10.28], "Si87": [4.6, 8.18, 8.77], "Si88": [8.03, 3.11, 0.84], "Si89": [3.24, 10.12, 6.94], "Si90": [9.8, 8.94, 7.67], "Si91": [5.43, 1.14, 7.81], "Si92": [4.38, 9.95, 0.17], "Si93": [2.38, 5.04, 5.22], "Si94": [8.05, 10.49, 6.83], "Si95": [1.72, 11.09, 1.07], "Si96": [9.41, 2.57, 2.75], "Si97": [3.81, 7.97, 5.78], "Si98": [6.9, 8.67, 9.28], "Si99": [6.31, 2.99, 2.57], "Si100": [2.34, 6.48, 9.31], "Si101": [8.84, 7.02, 5.48], "Si102": [10.1, 10.91, 3.35], "Si103": [6.14, 6.57, 6.96], "Si104": [2.43, 7.05, 3.11], "Si105": [5.16, 1.74, 0.12], "Si106": [7.42, 9.69, 3.92], "Si107": [9.22, 5.72, 0.52], "Si108": [6.75, 7.16, 1.07], "Si109": [9.57, 1.02, 10.62], "Mn110": [5.09, 8.48, 2.91]}}, "gap_in_hse06_ev": 4.62, "gap_in_r2scan_ev": 3.67, "levels": [{"charges": "+1/0", "above_valence_edge_in_hse06_ev": 0.72, "below_conduction_edge_in_hse06_ev": 3.9, "above_valence_edge_in_r2scan_ev": 0.26}, {"charges": "0/−1", "above_valence_edge_in_hse06_ev": 1.99, "below_conduction_edge_in_hse06_ev": 2.63, "above_valence_edge_in_r2scan_ev": 1.78}, {"charges": "−1/−2", "above_valence_edge_in_hse06_ev": 3.56, "below_conduction_edge_in_hse06_ev": 1.06, "above_valence_edge_in_r2scan_ev": 3.23}], "vertical_levels": [{"from_charge": "+1", "to_charge": "0", "above_valence_edge_in_hse06_ev": 1.75, "below_conduction_edge_in_hse06_ev": 2.87}, {"from_charge": "0", "to_charge": "+1", "above_valence_edge_in_hse06_ev": -0.16, "below_conduction_edge_in_hse06_ev": 4.78, "notes_on_hse06": ["Here it lies within the valence band."]}, {"from_charge": "0", "to_charge": "−1", "above_valence_edge_in_hse06_ev": 2.92, "below_conduction_edge_in_hse06_ev": 1.7}, {"from_charge": "−1", "to_charge": "0", "above_valence_edge_in_hse06_ev": 1.15, "below_conduction_edge_in_hse06_ev": 3.47}, {"from_charge": "−1", "to_charge": "−2", "above_valence_edge_in_hse06_ev": 5.15, "below_conduction_edge_in_hse06_ev": -0.53, "notes_on_hse06": ["Here it lies within the conduction band."]}, {"from_charge": "−2", "to_charge": "−1", "above_valence_edge_in_hse06_ev": 2.39, "below_conduction_edge_in_hse06_ev": 2.23}], "u_by_charge_in_hse06_ev": {"0": 1.27, "−1": 1.57}, "states_in_hse06": [{"charge": "+1", "unpaired_electrons": 2, "carriers": "on or beside the defect", "lowest_of_the_charges_tried_at_fermi_levels": "below 0.72 eV", "formation_energy_in_r2scan_ev": 1.86, "correction_included_in_hse06_ev": 0.28, "bonds_of_the_added_Mn": "N at 1.82, N at 1.84, N at 1.84, O at 2.06, N at 2.17 Å", "atoms_with_most_spin": [{"atom": "Mn110", "spin": 3.03}, {"atom": "N32", "spin": -0.77, "from_the_added_atom_angstrom": 2.2, "bonds": "Si at 1.76, Si at 1.77, Mn at 2.17 Å"}, {"atom": "N25", "spin": -0.13, "from_the_added_atom_angstrom": 1.8, "bonds": "Si at 1.73, Si at 1.74, Mn at 1.82 Å"}, {"atom": "N19", "spin": -0.12, "from_the_added_atom_angstrom": 3.0, "bonds": "Si at 1.70, Si at 1.73, Si at 1.75 Å"}], "other_minima": [{"uncorrected_energy_over_this_in_hse06_ev": 0.01, "unpaired_electrons": 4}], "unpaired_electrons_tried_in_either_method": [0, 2, 4], "starts": {"HSE06": 2, "r²SCAN": 17}, "largest_force_ev_per_angstrom": 0.018, "relaxed_positions_of_atoms_that_moved_over_0.15_angstrom": {"N8": [0.42, 0.42, 10.22], "N20": [6.4, 7.67, 2.77], "N25": [6.06, 10.2, 3.31], "N32": [3.57, 10.44, 3.19], "N39": [8.78, 10.1, 2.61], "N42": [8.55, 2.03, 9.51], "O45": [0.68, 10.69, 2.04], "O58": [2.6, 6.54, 5.97], "O61": [2.07, 1.42, 1.52], "O63": [3.81, 7.33, 3.99], "Si70": [4.89, 0.36, 2.77], "Si95": [1.55, 11.2, 0.75], "Si97": [3.8, 7.82, 5.77], "Si102": [10.23, 10.93, 3.26], "Si106": [7.63, 9.73, 3.89], "Si108": [6.71, 7.3, 1.13], "Mn110": [4.95, 8.78, 3.07]}}, {"charge": "0", "unpaired_electrons": 3, "carriers": "on or beside the defect", "lowest_of_the_charges_tried_at_fermi_levels": "above 0.72 eV and below 1.99 eV", "formation_energy_in_r2scan_ev": 2.13, "bonds_of_the_added_Mn": "N at 1.79, N at 1.85, N at 2.01, N at 2.09, O at 2.12 Å", "atoms_with_most_spin": [{"atom": "Mn110", "spin": 3.19}, {"atom": "N25", "spin": -0.2, "from_the_added_atom_angstrom": 1.8, "bonds": "Si at 1.73, Si at 1.78, Mn at 1.79 Å"}], "other_minima": [{"uncorrected_energy_over_this_in_hse06_ev": 0.46, "unpaired_electrons": 5}], "unpaired_electrons_tried_in_either_method": [1, 3, 5], "starts": {"HSE06": 2, "r²SCAN": 15}, "largest_force_ev_per_angstrom": 0.022, "relaxed_positions_of_atoms_that_moved_over_0.15_angstrom": {"N7": [5.11, 2.03, 3.26], "N8": [0.44, 0.44, 10.24], "N19": [3.12, 9.36, 5.39], "N20": [6.61, 8.0, 2.88], "N24": [8.31, 8.17, 4.55], "N25": [5.97, 10.34, 3.3], "N32": [3.45, 10.52, 3.05], "N39": [8.74, 10.07, 2.6], "N42": [8.6, 2.02, 9.47], "N44": [8.06, 6.45, 1.7], "O45": [0.58, 10.75, 2.02], "O56": [5.54, 6.44, 0.79], "O58": [2.61, 6.53, 5.99], "O61": [2.06, 1.46, 1.51], "O63": [3.82, 7.34, 4.0], "Si70": [4.73, 0.41, 2.72], "Si74": [8.07, 7.0, 3.3], "Si77": [4.07, 7.16, 0.78], "Si95": [1.57, 11.19, 0.78], "Si97": [3.81, 7.82, 5.79], "Si106": [7.49, 9.55, 3.79], "Si108": [6.73, 7.44, 1.24], "Mn110": [4.85, 8.96, 3.1]}}, {"charge": "−1", "unpaired_electrons": 4, "carriers": "on or beside the defect", "lowest_of_the_charges_tried_at_fermi_levels": "above 1.99 eV and below 3.56 eV", "formation_energy_in_r2scan_ev": 3.9, "correction_included_in_hse06_ev": 0.26, "bonds_of_the_added_Mn": "N at 1.89, N at 1.91, N at 2.00, O at 2.16, N at 2.19 Å", "atoms_with_most_spin": [{"atom": "Mn110", "spin": 3.77}], "unpaired_electrons_tried_in_either_method": [0, 2, 4], "starts": {"HSE06": 1, "r²SCAN": 16}, "largest_force_ev_per_angstrom": 0.037, "relaxed_positions_of_atoms_that_moved_over_0.15_angstrom": {"N7": [5.14, 2.01, 3.26], "N8": [0.44, 0.43, 10.23], "N19": [3.09, 9.32, 5.4], "N20": [6.41, 7.7, 2.82], "N25": [6.09, 10.33, 3.35], "N32": [3.5, 10.53, 3.09], "N39": [8.79, 10.09, 2.62], "N42": [8.57, 2.02, 9.49], "O45": [0.62, 10.73, 2.01], "O46": [4.87, 2.49, 7.16], "O50": [7.74, 10.62, 5.29], "O56": [5.5, 6.35, 0.6], "O57": [1.5, 6.92, 8.11], "O58": [2.58, 6.5, 6.02], "O61": [2.04, 1.46, 1.51], "O63": [3.78, 7.26, 4.07], "Si70": [4.83, 0.33, 2.77], "Si95": [1.59, 11.19, 0.77], "Si97": [3.78, 7.79, 5.78], "Si102": [10.24, 10.92, 3.27], "Si106": [7.58, 9.77, 3.89], "Si108": [6.65, 7.35, 1.18], "Mn110": [4.92, 8.85, 3.17]}}, {"charge": "−2", "unpaired_electrons": 5, "carriers": "on or beside the defect", "lowest_of_the_charges_tried_at_fermi_levels": "above 3.56 eV", "formation_energy_in_r2scan_ev": 7.13, "correction_included_in_hse06_ev": 0.88, "bonds_of_the_added_Mn": "N at 1.99, N at 2.01, N at 2.05, O at 2.08 Å", "atoms_with_most_spin": [{"atom": "Mn110", "spin": 4.47}], "other_minima": [{"uncorrected_energy_over_this_in_hse06_ev": 0.48, "unpaired_electrons": 3, "carriers": "some trapped elsewhere in the film"}], "unpaired_electrons_tried_in_either_method": [1, 3, 5], "starts": {"HSE06": 2, "r²SCAN": 17}, "largest_force_ev_per_angstrom": 0.023, "relaxed_positions_of_atoms_that_moved_over_0.15_angstrom": {"N7": [5.0, 2.03, 3.19], "N20": [6.73, 7.99, 2.84], "N24": [8.29, 8.22, 4.58], "N25": [5.85, 10.41, 3.45], "O56": [5.55, 6.39, 0.77], "O58": [2.55, 6.55, 6.02], "O63": [3.75, 7.18, 4.11], "Si74": [8.14, 7.08, 3.26], "Si106": [7.35, 9.61, 3.8], "Si108": [6.73, 7.43, 1.23], "Mn110": [4.85, 8.7, 3.22]}}]}